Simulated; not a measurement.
{"series": "A molecule breaks one of a surface atom's bonds (the etchant: HF; the surface: α-cristobalite SiO₂(101) with 4.9 single silanols per nm²; the site: 1; the bond: to *NH (a back bond); the atom's end groups: F; the atom's bonds to the solid: 3; the atom's replaced neighbours: 3 NH)", "what_changes": "the proton's relay", "about": "These values are gathered from the members' own records, and the series may have further members that aren't given here. A pair of members is compared in the methods that have both. The methods disagree on it if two put it in opposite orders, each by more than any stated margin, and it's otherwise too close to tell if one is within that margin. Signs are counted likewise. A percentage is null where the mean size is within the margin. Agreement between methods doesn't show that they're right.", "quantities": [{"quantity": "the barrier from the lowest earlier minimum on the surface to the saddle, in eV", "methods_and_checks": ["Plane-wave PAW DFT on slabs in the DFT code, with no zero-point terms. A learned potential proposed the structures, r²SCAN+rVV10 converged them, and any other method is a single point on those. Where 17 saddles from the same search were set against experiments, mostly for small molecules on silicon and metals, r²SCAN+rVV10's energy from the gas was off by 0.38 eV on average (70% of their mean size), and too low in 16. Against seven measured activation energies of eliminations from silanes, halodisilanes and germanes in the gas, r²SCAN+rVV10 with zero-point terms was off by 0.18 eV on average (8%), and missed our mark on the changes between like reactions (0.28 eV off, or about 100% of their mean size). On those molecules ωB97M-V (7%) and CCSD(T) (5%) met our marks. The highest step of one atom's removal didn't predict the measured activation energies of eight whole etches of Si and SiO₂, and missed our mark. Three of those, all by halogens or their atoms, had a stage for which no path to a stable product was found, and the other five were off by 0.8 eV on average (about 80%). RPBE has no dispersion term, so can put a state that dispersion binds, as it does a large adsorbed molecule, far too high. The methods' agreement is therefore also counted without it. A value “on a cluster” is a hybrid's on the slab, corrected to the named method on a cluster that is cut from it, and so isn't independent of that hybrid's."], "members": [{"member": "HF", "note": "Its own record lists a doubt. Its path starts with one bond already parted, for which no saddle was located. In its adsorbed state a proton is shared or has passed to a base.", "r²SCAN+rVV10": 0.44, "CCSD(T) on a cluster": 0.44, "HSE06-D3(BJ)": 0.48, "rev-vdW-DF2": 0.55, "RPBE": 0.58, "ωB97M-V": 0.4}, {"member": "H₂O", "note": "Its own record lists a doubt.", "r²SCAN+rVV10": 1.09, "CCSD(T) on a cluster": 1.3, "HSE06-D3(BJ)": 1.19, "rev-vdW-DF2": 1.03, "RPBE": 1.27, "ωB97M-V": 1.25}, {"member": "NH₃", "note": "Only a part of the step has a saddle. In its adsorbed complex a proton is shared or has passed to a base."}, {"member": "none", "r²SCAN+rVV10": 1.07, "CCSD(T) on a cluster": 1.25, "HSE06-D3(BJ)": 1.14, "rev-vdW-DF2": 1.02, "RPBE": 1.1, "ωB97M-V": 1.16}], "agreement": {"margin": 0.03, "all methods but CCSD(T) on a cluster and RPBE": {"on_each_member's_sign": {"agree": 3, "disagree": 0}, "on_each_pair's_order": {"agree": 2, "disagree": 0, "too_close_to_tell": 1}}, "all methods": {"on_each_member's_sign": {"agree": 3, "disagree": 0}, "on_each_pair's_order": {"agree": 2, "disagree": 0, "too_close_to_tell": 1}}, "HSE06-D3(BJ) against r²SCAN+rVV10": {"on_each_member's_sign": {"agree": 3, "disagree": 0}, "on_each_pair's_order": {"agree": 2, "disagree": 0, "too_close_to_tell": 1}, "mean_difference": 0.07, "mean_absolute_difference_as_percent_of_the_mean_size": 8.1, "mean_absolute_difference_in_changes_between_members_as_percent_of_their_mean_size": 9.2}, "rev-vdW-DF2 against r²SCAN+rVV10": {"on_each_member's_sign": {"agree": 3, "disagree": 0}, "on_each_pair's_order": {"agree": 2, "disagree": 0, "too_close_to_tell": 1}, "mean_difference": 0.0, "mean_absolute_difference_as_percent_of_the_mean_size": 8.5, "mean_absolute_difference_in_changes_between_members_as_percent_of_their_mean_size": 26.2}, "ωB97M-V against r²SCAN+rVV10": {"on_each_member's_sign": {"agree": 3, "disagree": 0}, "on_each_pair's_order": {"agree": 2, "disagree": 0, "too_close_to_tell": 1}, "mean_difference": 0.07, "mean_absolute_difference_as_percent_of_the_mean_size": 11.2, "mean_absolute_difference_in_changes_between_members_as_percent_of_their_mean_size": 30.8}, "CCSD(T) on a cluster against r²SCAN+rVV10": {"on_each_member's_sign": {"agree": 3, "disagree": 0}, "on_each_pair's_order": {"agree": 2, "disagree": 0, "too_close_to_tell": 1}, "mean_difference": 0.13, "mean_absolute_difference_as_percent_of_the_mean_size": 15.0, "mean_absolute_difference_in_changes_between_members_as_percent_of_their_mean_size": 32.3}, "RPBE against r²SCAN+rVV10": {"on_each_member's_sign": {"agree": 3, "disagree": 0}, "on_each_pair's_order": {"agree": 2, "disagree": 0, "too_close_to_tell": 1}, "mean_difference": 0.117, "mean_absolute_difference_as_percent_of_the_mean_size": 13.5, "mean_absolute_difference_in_changes_between_members_as_percent_of_their_mean_size": 23.1}}}, {"quantity": "the largest rise on the whole way from the reactants to the products, any desorption included, in eV", "methods_and_checks": ["Plane-wave PAW DFT on slabs in the DFT code, with no zero-point terms. A learned potential proposed the structures, r²SCAN+rVV10 converged them, and any other method is a single point on those. Where 17 saddles from the same search were set against experiments, mostly for small molecules on silicon and metals, r²SCAN+rVV10's energy from the gas was off by 0.38 eV on average (70% of their mean size), and too low in 16. Against seven measured activation energies of eliminations from silanes, halodisilanes and germanes in the gas, r²SCAN+rVV10 with zero-point terms was off by 0.18 eV on average (8%), and missed our mark on the changes between like reactions (0.28 eV off, or about 100% of their mean size). On those molecules ωB97M-V (7%) and CCSD(T) (5%) met our marks. The highest step of one atom's removal didn't predict the measured activation energies of eight whole etches of Si and SiO₂, and missed our mark. Three of those, all by halogens or their atoms, had a stage for which no path to a stable product was found, and the other five were off by 0.8 eV on average (about 80%). RPBE has no dispersion term, so can put a state that dispersion binds, as it does a large adsorbed molecule, far too high. The methods' agreement is therefore also counted without it. A value “on a cluster” is a hybrid's on the slab, corrected to the named method on a cluster that is cut from it, and so isn't independent of that hybrid's."], "members": [{"member": "HF", "note": "Its own record lists a doubt. Its path starts with one bond already parted, for which no saddle was located. In its adsorbed state a proton is shared or has passed to a base. It includes the relay's own desorption. In r²SCAN+rVV10 its surface after the step lies 0.19 eV above the lowest product found, so a better way to the gas may need up to that much less.", "r²SCAN+rVV10": 0.67, "CCSD(T) on a cluster": 0.45, "HSE06-D3(BJ)": 0.67, "rev-vdW-DF2": 0.78, "RPBE": 0.65, "ωB97M-V": 0.48}, {"member": "H₂O", "note": "Its own record lists a doubt.", "r²SCAN+rVV10": 1.09, "CCSD(T) on a cluster": 1.3, "HSE06-D3(BJ)": 1.19, "rev-vdW-DF2": 1.03, "RPBE": 1.27, "ωB97M-V": 1.25}, {"member": "NH₃", "note": "Its own record lists a doubt. Its path starts with one bond already parted, for which no saddle was located. In its adsorbed complex a proton is shared or has passed to a base. It includes the relay's own desorption.", "r²SCAN+rVV10": 1.0, "CCSD(T) on a cluster": 0.89, "HSE06-D3(BJ)": 1.07, "rev-vdW-DF2": 1.16, "RPBE": 1.08, "ωB97M-V": 0.87}, {"member": "none", "r²SCAN+rVV10": 1.07, "CCSD(T) on a cluster": 1.25, "HSE06-D3(BJ)": 1.14, "rev-vdW-DF2": 1.02, "RPBE": 1.1, "ωB97M-V": 1.16}], "agreement": {"margin": 0.03, "all methods but CCSD(T) on a cluster and RPBE": {"on_each_member's_sign": {"agree": 4, "disagree": 0}, "on_each_pair's_order": {"agree": 3, "disagree": 2, "too_close_to_tell": 1}}, "all methods": {"on_each_member's_sign": {"agree": 4, "disagree": 0}, "on_each_pair's_order": {"agree": 3, "disagree": 2, "too_close_to_tell": 1}}, "HSE06-D3(BJ) against r²SCAN+rVV10": {"on_each_member's_sign": {"agree": 4, "disagree": 0}, "on_each_pair's_order": {"agree": 5, "disagree": 0, "too_close_to_tell": 1}, "mean_difference": 0.06, "mean_absolute_difference_as_percent_of_the_mean_size": 6.3, "mean_absolute_difference_in_changes_between_members_as_percent_of_their_mean_size": 22.6}, "rev-vdW-DF2 against r²SCAN+rVV10": {"on_each_member's_sign": {"agree": 4, "disagree": 0}, "on_each_pair's_order": {"agree": 3, "disagree": 2, "too_close_to_tell": 1}, "mean_difference": 0.04, "mean_absolute_difference_as_percent_of_the_mean_size": 9.9, "mean_absolute_difference_in_changes_between_members_as_percent_of_their_mean_size": 61.7}, "ωB97M-V against r²SCAN+rVV10": {"on_each_member's_sign": {"agree": 4, "disagree": 0}, "on_each_pair's_order": {"agree": 5, "disagree": 0, "too_close_to_tell": 1}, "mean_difference": -0.0175, "mean_absolute_difference_as_percent_of_the_mean_size": 14.9, "mean_absolute_difference_in_changes_between_members_as_percent_of_their_mean_size": 95.5}, "CCSD(T) on a cluster against r²SCAN+rVV10": {"on_each_member's_sign": {"agree": 4, "disagree": 0}, "on_each_pair's_order": {"agree": 5, "disagree": 0, "too_close_to_tell": 1}, "mean_difference": 0.015, "mean_absolute_difference_as_percent_of_the_mean_size": 18.8, "mean_absolute_difference_in_changes_between_members_as_percent_of_their_mean_size": 118.8}, "RPBE against r²SCAN+rVV10": {"on_each_member's_sign": {"agree": 4, "disagree": 0}, "on_each_pair's_order": {"agree": 4, "disagree": 0, "too_close_to_tell": 2}, "mean_difference": 0.0675, "mean_absolute_difference_as_percent_of_the_mean_size": 8.1, "mean_absolute_difference_in_changes_between_members_as_percent_of_their_mean_size": 48.9}}}, {"quantity": "the saddle's energy from the gas, in eV", "methods_and_checks": ["Plane-wave PAW DFT on slabs in the DFT code, with no zero-point terms. A learned potential proposed the structures, r²SCAN+rVV10 converged them, and any other method is a single point on those. Where 17 saddles from the same search were set against experiments, mostly for small molecules on silicon and metals, r²SCAN+rVV10's energy from the gas was off by 0.38 eV on average (70% of their mean size), and too low in 16. Against seven measured activation energies of eliminations from silanes, halodisilanes and germanes in the gas, r²SCAN+rVV10 with zero-point terms was off by 0.18 eV on average (8%), and missed our mark on the changes between like reactions (0.28 eV off, or about 100% of their mean size). On those molecules ωB97M-V (7%) and CCSD(T) (5%) met our marks. The highest step of one atom's removal didn't predict the measured activation energies of eight whole etches of Si and SiO₂, and missed our mark. Three of those, all by halogens or their atoms, had a stage for which no path to a stable product was found, and the other five were off by 0.8 eV on average (about 80%). RPBE has no dispersion term, so can put a state that dispersion binds, as it does a large adsorbed molecule, far too high. The methods' agreement is therefore also counted without it. A value “on a cluster” is a hybrid's on the slab, corrected to the named method on a cluster that is cut from it, and so isn't independent of that hybrid's."], "members": [{"member": "HF", "note": "Its own record lists a doubt. Its path starts with one bond already parted, for which no saddle was located. In its adsorbed state a proton is shared or has passed to a base.", "r²SCAN+rVV10": -0.77, "CCSD(T) on a cluster": -0.4, "HSE06-D3(BJ)": -0.56, "rev-vdW-DF2": -0.56, "RPBE": 0.05, "ωB97M-V": -0.54}, {"member": "H₂O", "note": "Its own record lists a doubt.", "r²SCAN+rVV10": -0.26, "CCSD(T) on a cluster": 0.14, "HSE06-D3(BJ)": -0.06, "rev-vdW-DF2": -0.19, "RPBE": 0.56, "ωB97M-V": 0.04}, {"member": "NH₃", "note": "Only a part of the step has a saddle. In its adsorbed complex a proton is shared or has passed to a base."}, {"member": "none", "r²SCAN+rVV10": 0.39, "CCSD(T) on a cluster": 0.64, "HSE06-D3(BJ)": 0.51, "rev-vdW-DF2": 0.4, "RPBE": 0.73, "ωB97M-V": 0.54}], "agreement": {"margin": 0.03, "all methods but CCSD(T) on a cluster and RPBE": {"on_each_member's_sign": {"agree": 2, "disagree": 1}, "on_each_pair's_order": {"agree": 3, "disagree": 0}}, "all methods": {"on_each_member's_sign": {"agree": 1, "disagree": 2}, "on_each_pair's_order": {"agree": 3, "disagree": 0}}, "HSE06-D3(BJ) against r²SCAN+rVV10": {"on_each_member's_sign": {"agree": 3, "disagree": 0}, "on_each_pair's_order": {"agree": 3, "disagree": 0}, "mean_difference": 0.177, "mean_absolute_difference_as_percent_of_the_mean_size": 37.3, "mean_absolute_difference_in_changes_between_members_as_percent_of_their_mean_size": 7.8}, "rev-vdW-DF2 against r²SCAN+rVV10": {"on_each_member's_sign": {"agree": 3, "disagree": 0}, "on_each_pair's_order": {"agree": 3, "disagree": 0}, "mean_difference": 0.0967, "mean_absolute_difference_as_percent_of_the_mean_size": 20.4, "mean_absolute_difference_in_changes_between_members_as_percent_of_their_mean_size": 17.2}, "ωB97M-V against r²SCAN+rVV10": {"on_each_member's_sign": {"agree": 2, "disagree": 1}, "on_each_pair's_order": {"agree": 3, "disagree": 0}, "mean_difference": 0.227, "mean_absolute_difference_as_percent_of_the_mean_size": 47.9, "mean_absolute_difference_in_changes_between_members_as_percent_of_their_mean_size": 12.9}, "CCSD(T) on a cluster against r²SCAN+rVV10": {"on_each_member's_sign": {"agree": 2, "disagree": 1}, "on_each_pair's_order": {"agree": 3, "disagree": 0}, "mean_difference": 0.34, "mean_absolute_difference_as_percent_of_the_mean_size": 71.8, "mean_absolute_difference_in_changes_between_members_as_percent_of_their_mean_size": 12.9}, "RPBE against r²SCAN+rVV10": {"on_each_member's_sign": {"agree": 1, "disagree": 2}, "on_each_pair's_order": {"agree": 3, "disagree": 0}, "mean_difference": 0.66, "mean_absolute_difference_as_percent_of_the_mean_size": 139.4, "mean_absolute_difference_in_changes_between_members_as_percent_of_their_mean_size": 41.4}}}, {"quantity": "the adsorption energy, in eV", "methods_and_checks": ["Plane-wave PAW DFT on slabs in the DFT code, with no zero-point terms. A learned potential proposed the structures, r²SCAN+rVV10 converged them, and any other method is a single point on those. Where 17 saddles from the same search were set against experiments, mostly for small molecules on silicon and metals, r²SCAN+rVV10's energy from the gas was off by 0.38 eV on average (70% of their mean size), and too low in 16. Against seven measured activation energies of eliminations from silanes, halodisilanes and germanes in the gas, r²SCAN+rVV10 with zero-point terms was off by 0.18 eV on average (8%), and missed our mark on the changes between like reactions (0.28 eV off, or about 100% of their mean size). On those molecules ωB97M-V (7%) and CCSD(T) (5%) met our marks. The highest step of one atom's removal didn't predict the measured activation energies of eight whole etches of Si and SiO₂, and missed our mark. Three of those, all by halogens or their atoms, had a stage for which no path to a stable product was found, and the other five were off by 0.8 eV on average (about 80%). RPBE has no dispersion term, so can put a state that dispersion binds, as it does a large adsorbed molecule, far too high. The methods' agreement is therefore also counted without it. A value “on a cluster” is a hybrid's on the slab, corrected to the named method on a cluster that is cut from it, and so isn't independent of that hybrid's."], "members": [{"member": "HF", "note": "Its own record lists a doubt. Its path starts with one bond already parted, for which no saddle was located. In its adsorbed state a proton is shared or has passed to a base.", "r²SCAN+rVV10": -1.21, "CCSD(T) on a cluster": -0.84, "HSE06-D3(BJ)": -1.03, "rev-vdW-DF2": -1.11, "RPBE": -0.54, "ωB97M-V": -0.94}, {"member": "H₂O", "note": "Its own record lists a doubt.", "r²SCAN+rVV10": -1.35, "CCSD(T) on a cluster": -1.15, "HSE06-D3(BJ)": -1.25, "rev-vdW-DF2": -1.22, "RPBE": -0.72, "ωB97M-V": -1.21}, {"member": "NH₃", "note": "Its own record lists a doubt. Its path starts with one bond already parted, for which no saddle was located. In its adsorbed complex a proton is shared or has passed to a base.", "r²SCAN+rVV10": -1.61, "CCSD(T) on a cluster": -1.29, "HSE06-D3(BJ)": -1.5, "rev-vdW-DF2": -1.55, "RPBE": -0.91, "ωB97M-V": -1.38}, {"member": "none", "CCSD(T) on a cluster": -0.61, "HSE06-D3(BJ)": -0.63, "rev-vdW-DF2": -0.62, "RPBE": -0.37, "ωB97M-V": -0.62}]}, {"quantity": "the reaction energy, in eV", "methods_and_checks": ["Plane-wave PAW DFT on slabs in the DFT code, with no zero-point terms. A learned potential proposed the structures, r²SCAN+rVV10 converged them, and any other method is a single point on those. Where 17 saddles from the same search were set against experiments, mostly for small molecules on silicon and metals, r²SCAN+rVV10's energy from the gas was off by 0.38 eV on average (70% of their mean size), and too low in 16. Against seven measured activation energies of eliminations from silanes, halodisilanes and germanes in the gas, r²SCAN+rVV10 with zero-point terms was off by 0.18 eV on average (8%), and missed our mark on the changes between like reactions (0.28 eV off, or about 100% of their mean size). On those molecules ωB97M-V (7%) and CCSD(T) (5%) met our marks. The highest step of one atom's removal didn't predict the measured activation energies of eight whole etches of Si and SiO₂, and missed our mark. Three of those, all by halogens or their atoms, had a stage for which no path to a stable product was found, and the other five were off by 0.8 eV on average (about 80%). RPBE has no dispersion term, so can put a state that dispersion binds, as it does a large adsorbed molecule, far too high. The methods' agreement is therefore also counted without it. A value “on a cluster” is a hybrid's on the slab, corrected to the named method on a cluster that is cut from it, and so isn't independent of that hybrid's. A relay comes back unchanged, so it can't change this energy. Any differences here only show which forms of the surface and the product each case's search found."], "members": [{"member": "HF", "note": "Its own record lists a doubt. In its adsorbed state a proton is shared or has passed to a base. It's to the lowest product found, which is at another bond or site than the path. The path's own is -0.54 eV in r²SCAN+rVV10.", "r²SCAN+rVV10": -0.73, "CCSD(T) on a cluster": -0.64, "HSE06-D3(BJ)": -0.58, "rev-vdW-DF2": -0.62, "RPBE": -0.31, "ωB97M-V": -0.67}, {"member": "H₂O", "note": "Its own record lists a doubt. It's to the lowest product found, which is at another bond or site than the path.", "r²SCAN+rVV10": -0.73, "CCSD(T) on a cluster": -0.64, "HSE06-D3(BJ)": -0.58, "rev-vdW-DF2": -0.62, "RPBE": -0.31, "ωB97M-V": -0.67}, {"member": "NH₃", "note": "Its own record lists a doubt. In its adsorbed complex a proton is shared or has passed to a base. It's to the lowest product found, which is at another bond or site than the path. The path's own is -0.61 eV in r²SCAN+rVV10.", "r²SCAN+rVV10": -0.73, "CCSD(T) on a cluster": -0.64, "HSE06-D3(BJ)": -0.58, "rev-vdW-DF2": -0.62, "RPBE": -0.31, "ωB97M-V": -0.67}, {"member": "none", "note": "It's to the lowest product found, which is at another bond or site than the path. The path's own is -0.61 eV in r²SCAN+rVV10.", "r²SCAN+rVV10": -0.73, "CCSD(T) on a cluster": -0.64, "HSE06-D3(BJ)": -0.58, "rev-vdW-DF2": -0.62, "RPBE": -0.31, "ωB97M-V": -0.67}], "agreement": {"margin": 0.03, "all methods but CCSD(T) on a cluster and RPBE": {"on_each_member's_sign": {"agree": 4, "disagree": 0}, "on_each_pair's_order": {"agree": 0, "disagree": 0, "too_close_to_tell": 6}}, "all methods": {"on_each_member's_sign": {"agree": 4, "disagree": 0}, "on_each_pair's_order": {"agree": 0, "disagree": 0, "too_close_to_tell": 6}}, "HSE06-D3(BJ) against r²SCAN+rVV10": {"on_each_member's_sign": {"agree": 4, "disagree": 0}, "on_each_pair's_order": {"agree": 0, "disagree": 0, "too_close_to_tell": 6}, "mean_difference": 0.15, "mean_absolute_difference_as_percent_of_the_mean_size": 20.5, "mean_absolute_difference_in_changes_between_members_as_percent_of_their_mean_size": null}, "rev-vdW-DF2 against r²SCAN+rVV10": {"on_each_member's_sign": {"agree": 4, "disagree": 0}, "on_each_pair's_order": {"agree": 0, "disagree": 0, "too_close_to_tell": 6}, "mean_difference": 0.11, "mean_absolute_difference_as_percent_of_the_mean_size": 15.1, "mean_absolute_difference_in_changes_between_members_as_percent_of_their_mean_size": null}, "ωB97M-V against r²SCAN+rVV10": {"on_each_member's_sign": {"agree": 4, "disagree": 0}, "on_each_pair's_order": {"agree": 0, "disagree": 0, "too_close_to_tell": 6}, "mean_difference": 0.06, "mean_absolute_difference_as_percent_of_the_mean_size": 8.2, "mean_absolute_difference_in_changes_between_members_as_percent_of_their_mean_size": null}, "CCSD(T) on a cluster against r²SCAN+rVV10": {"on_each_member's_sign": {"agree": 4, "disagree": 0}, "on_each_pair's_order": {"agree": 0, "disagree": 0, "too_close_to_tell": 6}, "mean_difference": 0.09, "mean_absolute_difference_as_percent_of_the_mean_size": 12.3, "mean_absolute_difference_in_changes_between_members_as_percent_of_their_mean_size": null}, "RPBE against r²SCAN+rVV10": {"on_each_member's_sign": {"agree": 4, "disagree": 0}, "on_each_pair's_order": {"agree": 0, "disagree": 0, "too_close_to_tell": 6}, "mean_difference": 0.42, "mean_absolute_difference_as_percent_of_the_mean_size": 57.5, "mean_absolute_difference_in_changes_between_members_as_percent_of_their_mean_size": null}}}]}